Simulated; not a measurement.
{"what": "The least recoil energy that knocks InF off a surface, as in sputtering and in the ion step of plasma atomic layer etching", "surface": "bare amorphous InGaZnO₄, then modified (added HF: 9 in the cell, or 7.7 per nm²)", "kick": "It's given to the group InF, led by its In, along the outward normal. All its atoms get the same velocity, whereas a real collision usually hits one. Of a recoil of the In alone, only 86% would be the motion of the group as a whole, so its threshold could be quite different.", "series": "Other records change the material, its ending, the modifier, its coverage, the kicked atoms or the angle.", "method": "Born–Oppenheimer molecular dynamics in plane-wave PAW DFT, with r²SCAN in VASP, a cutoff of 400 eV and no dipole correction. It has Γ alone, Gaussian smearing of 0.08 eV, whose free energy it follows, and the PAW files F, Ga_d, H, In_d, O and Zn.", "search": "The kicked atoms are given one common velocity, and the rest start still, at 0 K. Velocity Verlet moves them on VASP's forces, with no thermostat and a time step that keeps each move under about 0.1 Å. As bonds stretch, the electrons are solved again from spin-polarised starts, and a lower state is taken. A trial near the threshold then goes back to about where that state became the lower. The energy that it still gains is added to the outward motion of the kicked atoms and their ligands. A trial ends once the leading atom has turned back, or has come clear, with whatever it carries, by 2.5 Å more than the covalent radii's sum and at least 4 Å, or by 0.8 Å less once it's over the whole slab and pulled by under 0.2 eV/Å. One that does neither in 1.6 ps or 700 steps, or that nears the slab's next image, counts as not leaving. One that is clear counts as leaving if it has energy to spare. That is its kinetic energy along the normal, less the binding that remains and the numerical drift of the total energy, of which a hot molecule, or one with atoms that weren't kicked, is charged only its rise's share. The binding comes from the slab and the fragment calculated apart, each neutral and as it stands. Kicks are tried until one that takes it off and one that doesn't lie within 6%. That assumes that a stronger kick never does less, which can fail where the atom runs into others or can take them with it. Where that seemed likely, a weaker kick was tried too.", "limits": "This is one site and one direction, and counts only the first flight. What leaves is taken to be neutral, and the electrons stay in their lowest state that was found. Their total spin is free to change, which a real flight may be too quick for, and would then cost more. There are no vibrations, which would spread the threshold, and no spin–orbit coupling, which would lower it for a heavy open-shell atom. It isn't the ion energy at which sputtering begins, since an ion passes on only part of its energy, and that has to be turned outwards.", "check_against_measurements": "Three thresholds in r²SCAN were checked against electron-beam damage. A threshold's largest part is the energy to free an atom, which was checked by 24 elements' cohesive energies, without zero-point or spin–orbit terms. In r²SCAN those are a mean of 0.36 eV (6%) off, and the differences between elements 0.51 eV (25%), of which 94% have the right sign. The three thresholds meet the marks that were set beforehand, and those differences miss theirs, of 20%. Neither check has a surface of this sort, so it's unchecked.", "slab": "Ga₁₂In₁₂Zn₁₂F₉H₁₅O₅₁, over 116 Å². The slab was cut from a glass that the learned potential PET-MAD-S 1.6 quenched from the melt, and that r²SCAN+rVV10 relaxed to zero stress. Its lower part is held, and carries three split water molecules. That potential placed the water, and annealed the slab, and r²SCAN+rVV10 then chose among several forms. Of the surface before its modification: This is one patch of 1.2 nm² of one glass, whose sites differ from each other and from other patches'. The modified layer is the lowest, in r²SCAN+rVV10 in our DFT code, of those that learned potentials proposed after 10,512 trial structures. A plasma leaves a layer that is less ordered, and often thicker. Its lattice is r²SCAN+rVV10's, from our DFT code. Its free atoms were relaxed in r²SCAN in VASP, to a largest force of 0.03 eV/Å.", "threshold_in_r²SCAN": {"eV": 8.14, "between_eV": [7.925, 8.361], "found": "as the middle of those two kicks, to within 2.7%", "the_In_leaves_just_above_it_as": "InF₂(OH)"}, "the_kicked_atoms": {"about": "In r²SCAN, before the kick. Bonds are judged by distance, up to 1.25 times the covalent radii's sum, but none is counted between a compound's cations, and only one for an H on a non-metal. Bader's charges scatter by about 0.1 e between like atoms.", "kicked_mass_Da": 133.8, "depth_of_the_In_under_the_highest_atom_Å": 1.8, "bonds_to_the_rest_Å": {"In–O": [2.1, 2.12, 2.17], "In–F": [2.11, 2.39]}, "bonds_within_the_group_Å": {"In–F": [2.05]}, "Bader_charges_e": {"the_kicked_In": 2.06, "the_whole_group": 1.3, "mean_of_the_atoms_that_hold_it": {"F": -0.79, "O": -1.27}}, "the_slab's_gap_on_these_k_points_eV": 2.34}, "frozen_removal_energy": {"about": "The energy to take the kicked atoms far away with every atom frozen, theirs and the slab's, as single points on the r²SCAN structure. The slab and the free atoms are each neutral, and each the lowest that a few starting spins led to. The other methods start from r²SCAN's electronic states, and only rVV10 has long-range dispersion. Nothing relaxes, so it's more than a desorption energy.", "eV": {"r²SCAN": 9.38, "r²SCAN+rVV10": 9.68, "PBEsol": 8.83, "RPBE": 7.12, "HSE06": 9.66}, "the_methods": "agree that it costs energy", "spread_eV": 2.56, "spread_%_of_r²SCAN's": 27.3, "moments_in_r²SCAN_μB": {"free InF": 0, "the slab that is left": 2.0}}, "trials_in_r²SCAN": [{"kick_eV": 7.925, "outcome": "the In turned back", "after_fs": 655, "steps_calculated": 437, "highest_rise_of_the_group's_centre_Å": 4.03, "drift_of_the_total_energy_%_of_the_kick": 10.8}, {"kick_eV": 8.361, "outcome": "InF₂(OH) leaves", "after_fs": 443, "steps_calculated": 297, "highest_rise_of_the_group's_centre_Å": 4.78, "binding_that_remains_eV": 0.09, "spare_eV": 0.17, "drift_of_the_total_energy_%_of_the_kick": 6.5}, {"kick_eV": 9.772, "outcome": "InF₂(OH) leaves", "after_fs": 240, "steps_calculated": 160, "highest_rise_of_the_group's_centre_Å": 4.36, "kinetic_energy_along_the_normal_eV": 1.51, "binding_that_remains_eV": 0.03, "spare_eV": 1.4, "drift_of_the_total_energy_%_of_the_kick": 2.7}, {"kick_eV": 13.43, "outcome": "InF₂(OH) leaves", "after_fs": 169, "steps_calculated": 113, "highest_rise_of_the_group's_centre_Å": 4.55, "kinetic_energy_along_the_normal_eV": 4.37, "binding_that_remains_eV": 0.09, "spare_eV": 4.14, "drift_of_the_total_energy_%_of_the_kick": 2.3}], "the_slowest_flight_that_left": {"about": "In r²SCAN, after the kick of 8.361 eV. The rise, the kinetic energy and the pull are along the normal, for the centre of mass of the kicked atoms with any ligands that hung on them, less any that have broken away. Their moment is that within the PAW spheres, which hold only part of it.", "columns": ["fs", "rise_Å", "kinetic_energy_eV", "the_cell's_potential_energy_eV", "pull_back_eV_per_Å", "moment_μB"], "rows": [[14.8, 0.5, 7.32, 0.9, 3.61, 0.0], [32.8, 1.04, 5.01, 2.62, 4.82, 0.0], [53.8, 1.52, 2.62, 4.11, 4.53, 0.0], [83.8, 2.02, 1.65, 5.12, 1.2, 0.0], [122.8, 2.51, 0.58, 6.04, 2.17, 0.0], [181.3, 3.0, 0.54, 6.2, 0.75, 0.0], [238.3, 3.5, 0.55, 6.45, 1.65, 0.0], [301.3, 4.01, 0.29, 6.68, 2.79, 0.0], [395.8, 4.51, 0.42, 6.42, -1.0, 0.0]], "hardest_pull_eV_per_Å": 5.06, "at_a_rise_of_Å": 1.27, "as_InF₂(OH)_comes_clear": {"angle_from_the_normal_deg": 19, "kinetic_energy_of_its_sideways_motion_eV": 0.04, "kinetic_energy_of_its_rotation_and_vibration_eV": 0.96, "kinetic_energy_of_the_slab_eV": 1.08, "largest_move_of_an_atom_of_the_slab_Å": 2.27}}, "tests_of_the_method": {"The frozen removal energy in r²SCAN on a shifted 2×2 mesh": {"eV": 9.39, "difference_eV": 0.01, "difference_%": 0.1}}, "structure": {"about": "In Å, with atoms counted from 0.", "cell": [[10.829, 0.0, 0.0], [0.318, 10.751, 0.0], [0.0, 0.0, 26.3]], "symbols": ["O", "O", "Zn", "Zn", "O", "In", "In", "O", "O", "O", "Zn", "O", "O", "In", "Ga", "Ga", "O", "O", "O", "O", "O", "Zn", "O", "In", "In", "O", "O", "O", "O", "In", "O", "In", "Zn", "O", "Ga", "Zn", "In", "O", "Zn", "O", "O", "H", "H", "O", "H", "H", "O", "H", "H", "In", "O", "O", "O", "O", "Ga", "O", "O", "Zn", "O", "O", "Ga", "O", "O", "O", "O", "Ga", "Ga", "In", "Zn", "O", "Zn", "In", "In", "Ga", "O", "O", "O", "O", "Ga", "O", "O", "Zn", "O", "Zn", "O", "O", "O", "O", "O", "Ga", "O", "Ga", "Ga", "H", "F", "H", "F", "H", "F", "F", "H", "F", "H", "F", "H", "H", "F", "F", "H", "F", "H"], "positions": [[8.868, 9.608, 3.05], [4.489, 2.702, 5.114], [3.717, 7.121, 3.902], [6.086, 3.032, 4.03], [6.423, 4.947, 3.963], [3.377, 4.463, 5.578], [2.622, 1.39, 5.402], [1.716, 3.176, 5.243], [3.888, 10.652, 4.162], [0.259, 7.92, 5.051], [0.766, 6.134, 4.088], [2.601, 5.678, 4.016], [10.501, 5.272, 5.447], [7.698, 0.346, 4.124], [4.83, 9.322, 5.173], [9.493, 8.29, 4.071], [5.386, 7.717, 4.442], [3.435, 8.628, 6.243], [8.09, 4.944, 6.619], [6.345, 10.305, 5.376], [8.415, 7.617, 5.45], [1.709, 9.127, 5.236], [9.246, 10.39, 5.787], [6.727, 6.307, 5.645], [10.23, 7.105, 6.838], [7.258, 2.042, 5.269], [2.184, 5.177, 7.183], [3.678, 0.929, 7.12], [9.913, 2.411, 6.734], [0.573, 3.853, 6.89], [4.987, 5.459, 6.582], [7.68, 9.351, 6.783], [4.381, 7.154, 7.381], [0.994, 0.127, 5.881], [10.218, 0.599, 6.681], [8.079, 2.971, 6.749], [5.629, 1.426, 6.6], [6.286, 7.765, 7.385], [2.419, 8.978, 7.968], [6.467, 2.804, 7.964], [10.09, 6.826, 2.95], [9.985, 6.903, 2.0], [9.552, 5.044, 5.396], [6.706, 1.677, 2.732], [6.159, 1.301, 2.038], [6.772, 5.285, 3.134], [2.513, 8.651, 3.381], [1.832, 8.44, 2.737], [3.297, 10.146, 3.561], [2.181, 5.664, 9.17], [0.624, 8.335, 7.955], [3.296, 7.439, 8.947], [10.423, 5.449, 8.194], [7.08, 5.728, 9.183], [10.275, 9.222, 9.075], [8.797, 8.26, 8.331], [6.495, 0.048, 8.075], [5.648, 4.563, 8.293], [2.606, 10.374, 9.254], [1.352, 2.419, 8.463], [2.821, 1.285, 8.712], [10.027, 0.214, 8.47], [4.116, 4.697, 9.572], [4.244, 1.758, 9.793], [8.722, 3.316, 9.424], [8.668, 4.98, 8.534], [7.125, 7.611, 9.191], [6.523, 1.388, 9.681], [4.04, 8.061, 10.719], [2.55, 8.759, 11.878], [9.605, -0.003, 11.977], [1.471, 2.404, 12.551], [10.366, 2.024, 9.562], [4.438, 3.292, 10.741], [4.653, 6.287, 11.495], [7.835, 8.041, 10.932], [0.255, 1.175, 11.359], [10.251, 6.825, 12.811], [7.93, 3.975, 11.16], [6.282, 10.917, 11.386], [1.386, 6.204, 10.957], [0.748, 7.869, 11.845], [10.628, -0.561, 13.701], [1.823, 10.424, 10.984], [3.287, 3.535, 12.193], [6.289, 3.16, 10.917], [5.663, 8.714, 9.8], [9.161, 5.406, 10.951], [10.759, 9.303, 10.827], [8.508, 6.8, 12.159], [0.688, 4.253, 13.242], [6.883, 9.245, 12.021], [10.846, 5.262, 11.779], [2.998, 9.006, 12.703], [0.644, 3.699, 10.72], [3.18, 4.481, 12.387], [8.93, 3.027, 12.353], [-0.497, 9.819, 14.35], [8.458, 0.86, 10.504], [0.952, 1.57, 14.348], [11.095, 0.242, 14.101], [8.311, 10.15, 12.878], [0.074, 4.16, 13.982], [7.144, 5.401, 12.406], [4.601, 5.675, 10.69], [5.517, 6.172, 11.936], [5.173, 8.781, 12.536], [7.492, 7.826, 13.402], [5.317, 10.98, 11.49], [2.795, 0.807, 12.164], [5.591, 9.466, 9.181]], "held_atoms": [0, 1, 2, 3, 4, 5, 6, 7, 8, 9, 10, 11, 12, 13, 14, 15, 16, 17, 18, 19, 20, 21, 22, 23, 24, 25, 26, 27, 28, 29, 30, 31, 32, 33, 34, 35, 36, 37, 38, 39, 40, 41, 42, 43, 44, 45, 46, 47, 48], "kicked_atoms": [71, 99], "direction_of_the_kick": [0, 0, 1], "moves_of_over_0.2_Å_by_the_end_of_the_trial_at_8.361_eV": {"In 49": [0.2, -0.06, -0.02], "O 63": [0.05, -0.16, 0.18], "In 71": [0.13, 0.42, 4.87], "Ga 73": [-0.04, -0.11, 0.2], "O 74": [0.2, 0.1, -0.13], "O 77": [-0.01, -0.34, -0.05], "O 79": [0.29, 0.04, 0.25], "O 80": [-0.05, 0.22, -0.25], "Zn 81": [0.13, 0.0, 0.22], "O 82": [0.33, -1.84, 0.45], "O 87": [-0.09, 0.04, -0.3], "O 90": [1.05, -1.6, 2.36], "Ga 92": [-0.04, 0.1, -0.5], "H 93": [0.23, -0.06, -0.01], "F 94": [0.07, 0.05, 0.22], "H 95": [-0.79, -1.34, -0.36], "F 96": [0.12, 0.18, 0.02], "H 97": [0.32, -2.24, -0.21], "F 99": [2.05, 1.96, 4.26], "H 100": [-0.75, -1.9, 0.19], "F 101": [0.42, -0.29, 0.03], "H 102": [2.57, -1.3, 1.33], "H 108": [0.29, 0.01, 0.26], "F 109": [-2.73, 1.71, 6.48], "H 110": [0.25, 0.04, -0.03]}}, "run_times": ["r²SCAN relaxation in VASP (111 atoms): 916 s on 32 vCPUs (Intel Xeon).", "single point in VASP (r²SCAN), 7 runs (106 to 111 atoms): 126 to 2,275 s each on 32 vCPUs (AMD EPYC, Intel Xeon).", "single points of a free atom or molecule in VASP, in several spin states (r²SCAN), 4 runs (2 to 5 atoms): 67 to 294 s each on 16 vCPUs (AMD EPYC, Intel Xeon).", "a leg of a r²SCAN trajectory in VASP, 14 runs (111 atoms): 2,734 to 4,812 s each on 32 vCPUs (AMD EPYC, Intel Xeon).", "single points in VASP (r²SCAN, r²SCAN+rVV10, PBEsol, RPBE), 2 runs (109 to 111 atoms): 326 to 1,597 s each on 32 vCPUs (AMD EPYC).", "single points of a free atom or molecule in VASP, in several spin states (r²SCAN, r²SCAN+rVV10, PBEsol, RPBE) (2 atoms): 95 s on 16 vCPUs (Intel Xeon).", "r²SCAN single point in VASP, with Bader's charges by critic2 (111 atoms): 152 s on 32 vCPUs (Intel Xeon).", "single points in VASP (r²SCAN, HSE06), 2 runs (109 to 111 atoms): 2,468 to 2,752 s each on 32 vCPUs (AMD EPYC).", "single points of a free atom or molecule in VASP, in several spin states (r²SCAN, HSE06) (2 atoms): 131 s on 16 vCPUs (AMD EPYC)."]}